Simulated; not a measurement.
{"molecule": "ZnEt(SH)", "what": "The cross section and rate for the ionisation of ethyl(sulfanyl)zinc by electrons, with its polarisability, in the gas", "formula": "C2H6SZn", "ligands": {"Et": "ethyl", "SH": "sulfanyl"}, "about": "Each species is calculated as one molecule in vacuum, in its lowest form found. Molecules are chosen to fill series, and some have never been made.", "series": ["The ions of Zn(SH)X, in the gas", "The ions of ZnEtX, in the gas", "The ions of ZnEt₂₋ₙ(SH)ₙ, in the gas"], "method": {"structure": "The lowest form found of the neutral, a singlet, from starts that the learned potential OrbMol-v2 proposed. It was relaxed in ωB97X-D3(BJ), in PySCF.", "cross_section": "The binary-encounter-Bethe (BEB) model of Kim and Rudd (Phys. Rev. A 50, 3954), a formula with no fitted constant, on the binding and kinetic energies of Hartree–Fock orbitals from PySCF 2.15.1. Those are in def2-TZVP. The level with the largest share (96%) of the orbital that ωB97X-D3(BJ)'s ion lacks is moved to ωB97M-V's vertical ionisation energy, as is any that lies above that, and the others keep Hartree–Fock's energies, which are often too deep. The rates depend strongly on those levels, so they're rougher than the peak. It's the total over all the ions that a collision gives, but leaves out excitation followed by autoionisation. Orbitals of like energies are listed together. Atoms beyond Ne have that basis uncontracted, and SBKJC core potentials, after Huo and Kim (Chem. Phys. Lett. 319, 576). Ionisation from those cores is left out.", "on_G₀W₀'s_levels": "The same sum, on ωB97X-D3(BJ)'s orbitals in that basis, with their binding energies from PySCF's G₀W₀ (density-fitted, by analytic continuation), and with no level moved. Each estimates a band of the photoelectron spectrum, without spin–orbit coupling, though beyond about 20 eV a real band often breaks up into satellites. Levels that DFT puts deeper than 40 eV only keep DFT's energies, and are marked so. A level's make-up is Löwdin's, in the free atoms' orbitals.", "dipole_and_polarisability": "ωB97M-V without its VV10 term, in PySCF, with all electrons in x2c-TZVPPall and diffuse functions. The polarisability is the electronic part alone, from the dipole in small static fields."}, "checks_against_measurements": ["On 13 measured peak cross sections of main-group molecules (etchants, CO2 and halides of Si, Ga, Ge and Sn), BEB on Hartree–Fock's levels is off by a mean of 1.54 Å² (20.6%), and it misses the limits that were set beforehand (20% in values, 50% in their differences, and 85% of those with the right sign). Its mean signed error is -9.8%, and its largest is 3.71 Å². Its differences between related molecules are 38% off, and 10 of the 11 that are clearly not zero have the right sign. On those 13, BEB on G₀W₀'s levels is off by 22.7%, and misses the limits too. On 7 more (alcohols, oxides of nitrogen and C2H2), which are too few to judge, the two are off by 12.5% and 20.6%, or 16.1% and 19.5% with a rough value for SiMe4.", "The rates, and the cross sections away from the peak, aren't checked.", "On 240 measured photoelectron bands up to 20 eV, of 50 small closed-shell molecules with no metal (matched in order), G₀W₀ is off by a mean of 0.24 eV (1.6%) and at most 1.0 eV, which passes the limit of 3% that was set beforehand. On 58 measured first bands of closed shells, many with heavy atoms, G₀W₀ is off by a mean of 0.15 eV (1.3%) and at most 0.5 eV, which passes the limit of 3% that was set beforehand. Radicals' aren't checked.", "On 16 measured polarisabilities (of hydrides, halides, three metallocenes and OsO4), ωB97M-V is off by a mean of 0.31 Å³ (3.6%), which passes the limit of 6% that was set beforehand, as do its trends. It had no case like this one, so this counts as unchecked."], "vertical_ionisation_energy_eV": {"ωB97M-V": 9.4, "PBE0-D3(BJ)": 9.21, "r²SCAN-D4": 9.07, "B2GP-PLYP-D3(BJ)": 9.32, "CCSD(T)": 9.43}, "Hartree–Fock_orbitals_[binding_eV,kinetic_eV,electrons]": [[9.8, 19.9, 2, "moved to the ionisation energy"], [10.0, 28.5, 2], [11.7, 25.1, 2], [13.2, 29.2, 2], [13.8, 33.3, 2], [14.2, 23.4, 2], [15.5, 27.7, 2], [16.2, 26.3, 2], [21.2, 225.5, 2], [21.9, 298.7, 8], [22.8, 82.7, 2], [25.5, 25.3, 2], [27.4, 36.4, 2], [106.5, 151.2, 6], [158.8, 79.2, 2], [305.1, 435.9, 4]], "BEB_cross_section_Å²": {"10 eV": 0.118, "12 eV": 0.837, "15 eV": 2.32, "20 eV": 5.16, "30 eV": 8.92, "50 eV": 11.9, "70 eV": 12.4, "100 eV": 12.0, "200 eV": 9.55, "500 eV": 5.8, "1000 eV": 3.6}, "its_peak": {"eV": 70, "Å²": 12.4}, "BEB_rate_coefficient_for_Maxwellian_electrons_m³_per_s": {"kT = 2 eV": {"value": 4.2e-16, "with_the_methods'_highest_and_lowest_ionisation_energies": [4.2e-16, 4.8e-16]}, "kT = 3 eV": {"value": 3.2e-15, "with_the_methods'_highest_and_lowest_ionisation_energies": [3.1e-15, 3.4e-15]}, "kT = 5 eV": {"value": 1.9e-14, "with_the_methods'_highest_and_lowest_ionisation_energies": [1.9e-14, 2e-14]}, "kT = 10 eV": {"value": 9.2e-14, "with_the_methods'_highest_and_lowest_ionisation_energies": [9.2e-14, 9.5e-14]}}, "on_G₀W₀'s_levels": {"G₀W₀_levels_[binding_eV,kinetic_eV,electrons,make-up]": [[9.5, 22.7, 2, "97% S 3p"], [9.7, 29.2, 2, "50% C 2p, 33% S 3p"], [11.5, 30.0, 2, "50% S 3p, 21% Zn 4s"], [12.6, 32.1, 2, "51% C 2p, 46% H 1s"], [13.0, 36.8, 2, "75% C 2p"], [13.6, 34.1, 2, "54% S 3p, 24% H 1s"], [14.6, 37.2, 2, "63% C 2p, 27% H 1s"], [15.2, 35.6, 2, "61% C 2p, 30% H 1s"], [17.1, 277.2, 6, "92% Zn 3d"], [17.3, 303.5, 4, "100% Zn 3d"], [20.2, 42.1, 2, "38% C 2s, 35% H 1s"], [21.9, 16.6, 2, "72% S 3s"], [24.0, 36.1, 2, "61% C 2s, 30% H 1s"], [90.8, 150.6, 6, "100% Zn 3p", "DFT's"], [138.1, 78.8, 2, "99% Zn 3s", "DFT's"], [279.3, 435.5, 4, "99% C 1s", "DFT's"]], "BEB_cross_section_Å²": {"10 eV": 0.129, "12 eV": 0.858, "15 eV": 2.48, "20 eV": 5.45, "30 eV": 9.6, "50 eV": 12.8, "70 eV": 13.4, "100 eV": 13.0, "200 eV": 10.5, "500 eV": 6.41, "1000 eV": 4.01}, "its_peak": {"eV": 72, "Å²": 13.4}, "BEB_rate_coefficient_for_Maxwellian_electrons_m³_per_s": {"kT = 2 eV": 4.4e-16, "kT = 3 eV": 3.3e-15, "kT = 5 eV": 2e-14, "kT = 10 eV": 9.9e-14}, "agreement": "Its first level, at 9.50 eV, is 1% above ωB97M-V's vertical ionisation energy without its spin–orbit shift. Its peak is 8% above that on Hartree–Fock's levels, and its rate at kT = 3 eV is 5% above theirs."}, "in_ωB97M-V": {"dipole_moment_D": 1.92, "mean_polarisability_Å³": 11.1}, "atoms_in_ωB97X-D3(BJ)_Å": "Zn 0.000 0.000 0.000; C 1.933 1.561 -1.562; C 1.399 1.343 -0.139; H 2.717 2.325 -1.585; H 2.360 0.645 -1.979; H 1.144 1.887 -2.245; H 1.007 2.283 0.264; H 2.216 1.051 0.528; S -1.577 -1.488 0.138; H -0.727 -2.476 0.455", "run_times": ["ωB97X-D3(BJ) relaxations of a neutral species, with its vibrations, and its single points in four functionals and with spin–orbit coupling, and its ions at that structure, its Hartree–Fock orbitals and its dipole in small fields, in PySCF (10 atoms): 705 s on 4 vCPUs (Intel Xeon).", "ωB97X-D3(BJ) single points of a neutral and its cation, with the neutral's Hartree–Fock orbitals and G0W0 levels, in PySCF (10 atoms): 63 s on 4 vCPUs (Intel Xeon)."]}